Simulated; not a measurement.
{"formula": "La3Co2Ge7", "space_group": "Cmmm", "property": "electric field gradients and quadrupole couplings", "method": {"name": "r²SCAN", "program": "dft", "known_error": "In our tests on 74 crystals, none a known magnet or with a U, 83 quadrupole couplings lay typically 10% from the measured ones, but small ones can be far off, and in four salts with nearly degenerate d orbitals Fe's Mössbauer splittings were mostly 1.6 to 3 times too large."}, "notes": ["The gradients are for atoms at rest. Vzz is the tensor's principal value of largest size. A coupling is the size of eQVzz/h, for the isotope's tabulated quadrupole moment Q (Stone, IAEA, INDC(NDS)-0833, 2021). A site's number counts its element's sites in the structure's order.", "The gradients are those of the magnetic state, whose order, uneven filling of the orbitals or slight distortion can give a site a gradient or an asymmetry that the structure's symmetry forbids. Where it makes a site's atoms differ, the largest is given. An NQR line leaves out the hyperfine field of that order, which would split it.", "The remaining notes are on the crystal's structure and ground state.", "r²SCAN puts the magnetic metals Cr, Fe and Co too low in energy beside many of their compounds, so one that has been made can seem unstable, most of all where that element is among its competing phases."], "caution": "The crystal's structure or ground state is in some doubt; see the notes after the results.", "structure": {"cell": {"a": 4.283, "b": 25.793, "c": 4.351}, "sites": [["La", "2a", 0, 0, 0], ["La", "4j", 0, 0.3158, 0.5], ["Co", "4i", 0, 0.1273, 0], ["Ge", "2c", 0.5, 0, 0.5], ["Ge", "4i", 0, 0.2195, 0], ["Ge", "4i", 0, 0.4099, 0], ["Ge", "4j", 0, 0.09, 0.5]], "relaxed_in": "r²SCAN", "starting_structure": "a guess, made by putting other elements into another crystal's structure, and relaxing or resizing it with learned potentials"}, "values": {"sites": {"La1": {"Vzz_1e21_V_per_m2": -3.58, "asymmetry": 0.53, "isotope": "139La", "quadrupole_coupling_size_MHz": 17.8, "highest_NQR_line_MHz": 3.71}, "La2": {"Vzz_1e21_V_per_m2": -2.25, "asymmetry": 0.63, "isotope": "139La", "quadrupole_coupling_size_MHz": 11.2, "highest_NQR_line_MHz": 2.3}, "Co": {"Vzz_1e21_V_per_m2": -3.25, "asymmetry": 0.26, "Vzz_axis": "along b (towards a neighbouring Ge)", "isotope": "59Co", "quadrupole_coupling_size_MHz": 33.1, "highest_NQR_line_MHz": 7.03}, "Ge1": {"Vzz_1e21_V_per_m2": 11.3, "asymmetry": 0.21, "isotope": "73Ge", "quadrupole_coupling_size_MHz": 53.6, "highest_NQR_line_MHz": 8.91}, "Ge2": {"Vzz_1e21_V_per_m2": 10.1, "asymmetry": 0.52, "isotope": "73Ge", "quadrupole_coupling_size_MHz": 48.0, "highest_NQR_line_MHz": 7.83}, "Ge3": {"Vzz_1e21_V_per_m2": 18.4, "asymmetry": 0.18, "isotope": "73Ge", "quadrupole_coupling_size_MHz": 87.3, "highest_NQR_line_MHz": 14.5}, "Ge4": {"Vzz_1e21_V_per_m2": 16.0, "asymmetry": 0.07, "isotope": "73Ge", "quadrupole_coupling_size_MHz": 75.7, "highest_NQR_line_MHz": 12.6}}}, "ground_state": {"method": "r²SCAN", "program": "dft", "energy_above_hull_meV_per_atom": 55, "magnetic_order": "ferromagnetic"}, "notes_on_the_results": {"notes": ["By Löwdin's projections, Co's d orbitals hold 7.97 electrons, and dxy + dx²−y² − (dxz + dyz)/2 − dz² is −0.15, with z along the axis of Vzz. These counts move charge from anions to cations, so they compare only between sites with like neighbours, and to about 0.03 electron. A positive imbalance makes Vzz more positive, but uneven p orbitals, which aren't counted, often outweigh it.", "At La1, La2, Ge1, Ge2, Ge3 and Ge4, a coarser mesh of k-points may change the gradient by up to a quarter, or by 0.04 × 10²¹ V/m² where it is small.", "The remaining notes are on the crystal's structure and ground state.", "DFT often gives a metal weak moments that the real one lacks, so this one's may not be real."]}, "run_times": {"this_property": ["r²SCAN single point with electric field gradients, 2 runs (12 atoms, spin-polarised): 64 s (480 k-points) and 2.0 min (810 k-points) on 16 vCPUs (AMD EPYC).", "r²SCAN single point (12 atoms, 480 k-points, spin-polarised): 59 s on 16 vCPUs (AMD EPYC).", "Together these used 65 vCPU-minutes."]}}